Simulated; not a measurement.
{"formula": "Cu2CoBr4", "space_group": "I-42m", "property": "band gap and magnetic moments under pressure", "method": {"name": "r²SCAN+U+rVV10 (U = 2.3 eV on Co), from cells of slightly less and more volume with the shape and atoms relaxed, at 0 K", "program": "dft", "known_error": "In our tests of r²SCAN on nine mostly stiff crystals without moments, the gap's dE/d ln V was on average 1.0 eV from the measured one and its dE/dP 7 meV per GPa, though a soft crystal's error per GPa can be many times that, and those tests say nothing of a magnet's slopes."}, "notes": ["The remaining notes are on the crystal's structure and ground state.", "r²SCAN binds monovalent Cu in halides too weakly against divalent Cu and the metal, by 0.3 to 0.5 eV for each Cu atom in our tests against measurement. So it makes the real CuCl, CuBr and CuI unstable, and halides with less Cu too stable.", "In our tests on five chlorides and bromides, the gap in r²SCAN with a U was up to 1.5 eV too narrow.", "r²SCAN+U+rVV10 can choose the wrong magnetic order, or give one to a crystal that really has none."], "caution": "Some of these results are doubtful; see the notes after them.", "values": {"gap_slope_with_pressure_meV_per_GPa": -19.6, "gap_slope_with_log_volume_eV": 0.58, "least_direct_gap_slope_with_log_volume_eV": 0.35, "log_moment_slope_with_log_volume": 0.03, "hydrostatic_bulk_modulus_GPa": 29.4}, "structure": {"cell": {"a": 5.599, "c": 10.886}, "sites": [["Cu", "4d", 0, 0.5, 0.25], ["Co", "2a", 0, 0, 0], ["Br", "8i", 0.257, 0.257, 0.1209]], "relaxed_in": "r²SCAN+U+rVV10 (U = 2.3 eV on Co)", "starting_structure": "a calculated one, made by putting other elements into a structure from the Materials Project or the Crystallography Open Database and relaxing it with the learned potential PET-OMat"}, "ground_state": {"method": "r²SCAN+U+rVV10", "program": "dft", "energy_above_hull_meV_per_atom": 34, "band_gap_eV": 1.46, "magnetic_order": "antiferromagnetic"}, "notes_on_the_results": {"notes": ["With 2% less and more volume (steps of 0.02 in ln V), and the shape and atoms relaxed, in the same magnetic order, the pressure changes by +0.62 and −0.55 GPa, which is a bulk modulus of 29.4 GPa. Each 1% of volume changes a by 0.35% and c by 0.31%.", "The r²SCAN+U+rVV10 gap changes by −12 meV when squeezed and by +11 meV when stretched, so dE/d ln V is 0.58 eV and dE/dP is −19.6 meV per GPa.", "The least direct gap changes by −7 meV when squeezed and by +7 meV when stretched, so its dE/d ln V is 0.35 eV and its dE/dP is −12.0 meV per GPa.", "The integral of the spin density's size, which is 0.42 μB per atom, changes by −0.07% when squeezed and by +0.06% when stretched, so d ln m/d ln V is 0.03.", "A slope of under 1 eV in the volume is within the method's error, so even its sign is unsure."]}, "run_times": {"this_property": ["r²SCAN+U+rVV10 relaxation in a fixed cell, 7 runs (14 atoms, 120 k-points, spin-polarised): from 26 s (1 step) to 1.9 min (3 steps) on 16 vCPUs (Intel Xeon), summing to 8.8 min.", "r²SCAN+U+rVV10 single point with band energies, 3 runs (14 atoms, 120 k-points, spin-polarised): from 29 s (bands at 47 k-points) to 45 s (bands at 40 k-points) on 16 vCPUs (Intel Xeon), summing to 1.8 min.", "Together these used 2.8 vCPU-hours."]}}